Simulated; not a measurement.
{"formula": "Y4Ni2SnGe4", "space_group": "C2/m", "property": "Mössbauer parameters", "of": {"nucleus": "119Sn"}, "method": {"name": "r²SCAN", "program": "our DFT code", "known_error": "In our tests its isomer shifts missed 27 measured ones by 0.12 mm/s on average, and its splittings were typically a quarter off, and too large for tin(II)."}, "notes": ["The parameters are for atoms at rest. Velocities are for the γ ray of 23.87 keV. The splitting has the sign of eQVzz, for the excited level's tabulated quadrupole moment Q of −132 mb (Stone, IAEA, INDC(NDS)-0833, 2021).", "The isomer shift is against CaSnO₃ or SnO₂, from the density at the nucleus by a straight line that is fitted to the measured shifts of 27 sites. How well it ranks similar crystals hasn't been tested.", "Spin–orbit coupling is left out, which can move the gradients at and beside Sn. In our tests it moved some heavy elements' by next to nothing, and Bi's in Bi₂Se₃ by over half."], "structure": {"cell": {"a": 15.47, "b": 4.246, "c": 7.054, "beta": 108.85}, "sites": [["Y", "4i", 0.3457, 0, 0.0611], ["Y", "4i", 0.4092, 0, 0.6138], ["Ni", "4i", 0.2167, 0, 0.6422], ["Sn", "2a", 0, 0, 0], ["Ge", "4i", 0.0665, 0, 0.658], ["Ge", "4i", 0.2083, 0, 0.2781]], "relaxed_in": "r²SCAN", "starting_structure": "a calculated one, made by putting other elements into a structure from the Materials Project or the Crystallography Open Database and relaxing it with the learned potential PET-OMat"}, "values": {"sites": {"Sn": {"isomer_shift_mm_per_s": 2.01, "quadrupole_splitting_mm_per_s": 1.62, "Vzz_1e21_V_per_m2": -19.4, "asymmetry": 0.27, "Vzz_axis": "along b"}}}, "ground_state": {"method": "r²SCAN", "program": "our DFT code", "energy_above_hull_meV_per_atom": 0, "magnetic_order": "none"}, "repeats": [{"of": "a Mössbauer calculation", "report": ["Mössbauer parameters of ¹¹⁹Sn, by VASP in r²SCAN, for the crystal at rest and without moments. Every atom is held where it was in our DFT code's calculation of the quadrupole splitting.", "Sn: quadrupole splitting +1.61 mm/s, from Vzz = −19.3 along b and η = 0.26.", "Vzz is in 10²¹ V/m², and the splitting is for Q = −132 mb.", "Spin–orbit coupling is left out, which can move the gradients at and beside Sn.", "By ABINIT in r²SCAN, with every atom held where it was in our DFT code's calculation, the isomer shift of ¹¹⁹Sn is +2.03 mm/s at Sn. ABINIT freezes the core electrons, so it has a straight-line calibration of its own, which misses 27 measured sites by 0.12 mm/s on average.", "ABINIT's shift is for our DFT code's structure, and comes from a line of its own, fitted to nearly the same measured crystals. The number of sites follows from the structure, which the repeat holds, so it isn't checked."]}], "notes_on_the_results": {"notes": ["By Löwdin's projections, Sn's valence shell holds 1.38 s and 2.78 p electrons, of which the p orbital along the axis of Vzz holds 1.13 electrons, and the two across it 0.82 each on average. These counts move charge from anions to cations, so they compare only between sites with like neighbours, and to about 0.03 electron. In our tests such counts followed large changes of a gradient, but not always those of about 10%. In a few test crystals an s electron was worth about +3.6 mm/s of shift, and a p electron −0.4."]}, "run_times": {"this_property": ["Our DFT code, r²SCAN single point with electric field gradients, 2 runs (11 atoms): 16 s (432 k-points) and 37 s (972 k-points) on 16 vCPUs (AMD EPYC).", "Our DFT code, r²SCAN single point (11 atoms, 432 k-points): 22 s on 16 vCPUs (AMD EPYC).", "Together these used 20 vCPU-minutes."]}}